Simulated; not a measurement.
{"what": "The passage of one Pb atom through monolayer h-BN with a divacancy.", "series": ["Metals through monolayer h-BN with a divacancy (the metal changes)", "Pb through openings in monolayer h-BN (the opening changes)", "Pb through sheets with a divacancy (the sheet changes)"], "method": "Plane-wave PAW DFT in our DFT code, with a smooth cutoff about 510 eV, Gaussian smearing of 0.01 eV, a dipole correction and a search for lower electronic states at each minimum and top. Structures, and every value that names no other method, are from r²SCAN+rVV10 on Γ alone, at its own lattice constant. The values of HSE06+rVV10, rev-vdW-DF2, RPBE are single points at those structures, and not their own minima or saddles. HSE06's rVV10 has our DFT code's own fitted damping. RPBE has no dispersion. The periodic cell is neutral, with one guest, and the sheet free-standing, with no substrate, metal film or field. Energies are static, with no zero-point or thermal terms, and with collinear spin and no spin–orbit coupling.", "search": "The learned potential PET-MAD-S 1.6 proposed the structures: it dropped the atom on up to ten spots of each face (or of one, where they're alike) and put it at 16 random places in the sheet, all within 2.5 Å of the defect's middle, and relaxed 4 ways through, of which 1 had its minima relaxed in DFT. The minima and tops given here were then relaxed in r²SCAN+rVV10, with every atom free and the cell fixed, the tops by a climbing elastic band. The atom was also dropped into the widest channel in r²SCAN+rVV10 itself. The path is the lowest over all those hops, which may be joined through copies by symmetry. Hops that looked far lower than the highest weren't climbed. No path was tried on which the atom stays behind in place of one of the sheet's, so a lower route may exist.", "lab_check": "The barriers are unchecked, as we found no measured one for a metal's passage through a known opening. Against related measurements, mostly on supported sheets or bulk crystals, r²SCAN+rVV10 missed two of our marks. Taking a top under the free atom's energy plus 0.3 eV as passable, it gave 4 of 5 reported outcomes (3 of them inferred with DFT's help), but not the only one that was blocked, Au at bilayer silica. For K on graphene it gave a binding 46% (0.46 eV) stronger, and a height just over 7% lower, than those on graphite, against marks of 25% and 7%. It met our marks on 6 bond lengths in graphene's holes (1.2% off on average; 4 are EXAFS fits of N-doped carbon powders) and on adatoms' sites and magnetism (5 of 6 right, but not Co's site).", "known_errors": "The search can miss a lower path or minimum. A second one, with other random starts and twice the effort, moved 5 of 58 random cases' barriers by over 0.1 eV: one down by 0.4 eV (53%), and four up by 8 to 14%. Another learned potential led DFT to a barrier over 0.1 eV lower in 2 of 27 (by 4 to 5%), and to such a deeper minimum in 1 of 28 (by 7% of its binding). Cells about twice as large moved 10 barriers by 0.05 eV on average (1.5% of their mean, but 45% of the smallest), and their binding energies by up to 7%, though the cases that depend most on the k-mesh weren't among them. In 4 cases VASP, on the same structures, differed by up to 0.02 eV in the barrier (at most 8%) and up to 0.13 eV in the binding energy (29% of that one).", "definitions": "A minimum counts if the guest has pulled none of the sheet's atoms from its place and lies within 3.3 Å of the defect's axis, or else only where no other was found. A landing is the lowest such one that an atom dropped from that side relaxed into, which can lie within the sheet, or at which the proposed paths stopped at over 0.5 Å from the middle on that side, if the way from there has the same top. A barrier is the path's top over that landing, so it leaves out the energy to get away again afterwards. The binding energy is the free atom's and the empty sheet's, less that of the deepest minimum that counts, which needn't lie on the path. A height is over the sheet's middle plane, as that lies about the atom. The solid metal is fcc Pb.", "empty_sheet": {"cell": "B35N35", "unstrained_lattice_constant_A": 2.499, "faces_are_alike": true, "widest_straight_channel_radius_to_the_nuclei_A": 1.9, "buckling_A": 0.02, "cell_moment_muB": {"r²SCAN+rVV10": 0.0, "HSE06+rVV10": 0.0, "rev-vdW-DF2": 0.0, "RPBE": 0.0}, "highest_filled_and_lowest_empty_level_from_the_upper_vacuum_eV": {"r²SCAN+rVV10": [-6.04, -4.43], "HSE06+rVV10": [-6.59, -4.02]}, "about": "This is the lowest form that was found from starts near the plain cut. One whose atoms have hopped to other sites could be lower.", "largest_move_as_the_opening_relaxed_A": 0.24}, "free_atom_moment_muB": {"r²SCAN+rVV10": 2.0, "HSE06+rVV10": 2.0, "rev-vdW-DF2": 2.0, "RPBE": 2.0}, "outcome": "In r²SCAN+rVV10 the opening holds the atom 5.6 eV more tightly than the perfect sheet does, so getting away costs more than passing.", "energies": {"barrier_from_above_eV": {"r²SCAN+rVV10": 2.42, "HSE06+rVV10": 2.27, "rev-vdW-DF2": 2.52, "RPBE": 2.74}, "binding_energy_eV": {"r²SCAN+rVV10": 6.11, "HSE06+rVV10": 6.33, "rev-vdW-DF2": 6.08, "RPBE": 5.32}, "top_over_the_free_atom_eV": {"r²SCAN+rVV10": -3.68, "HSE06+rVV10": -4.05, "rev-vdW-DF2": -3.56, "RPBE": -2.58}, "deepest_minimum_over_the_solid_metal_eV": {"r²SCAN+rVV10": -3.0}, "top_over_the_solid_metal_eV": {"r²SCAN+rVV10": -0.58}, "deepest_minimum_over_an_adatom_on_the_perfect_sheet_eV": {"r²SCAN+rVV10": -5.58, "HSE06+rVV10": -5.82, "rev-vdW-DF2": -5.59, "RPBE": -5.31}, "top_over_an_adatom_on_the_perfect_sheet_eV": {"r²SCAN+rVV10": -3.15, "HSE06+rVV10": -3.55, "rev-vdW-DF2": -3.07, "RPBE": -2.56}}, "agreement": {"barrier_from_above": "The 4 functionals span 0.47 eV (19% of r²SCAN+rVV10's value), and agree on the sign.", "binding_energy": "The 4 functionals span 1.01 eV (17% of r²SCAN+rVV10's value), and agree on the sign.", "top_over_the_free_atom": "The 4 functionals span 1.47 eV (40% of r²SCAN+rVV10's value), and agree on the sign."}, "rates": {"about": "log₁₀ of the passages a second of an atom at the upper landing, by Arrhenius's law with an assumed, and not calculated, attempt frequency of 10¹³ per second. It leaves out getting away on the far side, and the atom's leaving by easier ways.", "at_100_C": {"r²SCAN+rVV10": -19.7, "HSE06+rVV10": -17.7, "rev-vdW-DF2": -21.0, "RPBE": -24.0, "spread_in_decades": 6.3}, "at_400_C": {"r²SCAN+rVV10": -5.1, "HSE06+rVV10": -4.0, "rev-vdW-DF2": -5.9, "RPBE": -7.5, "spread_in_decades": 3.5}}, "landing_from_above": {"height_A": 1.61, "nearest_neighbours_A": {"N": [2.18, 2.18]}, "guest_hirshfeld_moment_muB": 0.0, "guest_bader_charge_e": 1.01, "largest_move_of_a_sheet_atom_A": 0.69, "cell_moment_muB": {"r²SCAN+rVV10": 0.0, "HSE06+rVV10": 0.0, "rev-vdW-DF2": 0.0, "RPBE": 0.0}, "highest_filled_and_lowest_empty_level_from_the_upper_vacuum_eV": {"r²SCAN+rVV10": [-5.48, -2.45], "HSE06+rVV10": [-6.09, -2.28]}}, "top_of_the_path": {"height_A": 0.0, "nearest_neighbours_A": {"N": [2.08, 2.08], "B": [2.17, 2.17]}, "guest_hirshfeld_moment_muB": 0.0, "guest_bader_charge_e": 0.88, "largest_move_of_a_sheet_atom_A": 0.86, "cell_moment_muB": {"r²SCAN+rVV10": 0.0, "HSE06+rVV10": 0.0, "rev-vdW-DF2": 0.0, "RPBE": 0.0}, "highest_filled_and_lowest_empty_level_from_the_upper_vacuum_eV": {"r²SCAN+rVV10": [-4.48, -1.78], "HSE06+rVV10": [-4.89, -1.59]}, "energy_of_bending_the_sheet_alone_eV": 2.93}, "path": {"about": "From above to below, in r²SCAN+rVV10. Energies count from the landing from above, and the images' include the smearing's entropy.", "steps": [{"minimum_eV": 0.0, "height_A": 1.61, "nearest_neighbours_A": {"N": [2.18, 2.18]}}, {"hop": "climbed", "top_eV": 2.42, "images_height_A": [1.61, 1.55, 1.13, 0.0, -1.13, -1.55, -1.61], "images_eV": [0.0, 0.16, 1.41, 2.42, 1.39, 0.14, 0.0], "images_cell_moment_muB": [0, 0, 0, 0, 0, 0, 0]}, {"minimum_eV": 0.0, "height_A": -1.61, "nearest_neighbours_A": {"N": [2.18, 2.18]}}], "crosses_this_far_from_the_axis_A": 0.0}, "structures": {"about": "Cartesian positions in Å, from r²SCAN+rVV10, of the guest and of 24 of the sheet's atoms about its way.", "cell": [[14.996, 0.0, 0.0], [-7.498, 12.987, 0.0], [0.0, 0.0, 14.0]], "empty": ["B -1.95 2.53 0.00", "N -0.71 1.88 0.00", "N -1.90 3.98 0.00", "B 1.90 -3.95 0.00", "B 0.79 -1.63 0.00", "N 1.93 -2.51 0.00", "B 1.81 0.13 0.00", "N 3.14 -0.41 0.00", "B 0.60 2.41 0.00", "N 1.81 1.63 0.00", "N 0.61 3.90 0.00", "B 3.19 -1.84 0.00", "B 4.37 0.33 0.00", "B 3.07 2.43 0.00", "N 4.35 1.77 0.00", "N -4.39 -0.34 0.00", "N -3.07 -2.48 0.00", "B -3.17 0.42 0.00", "N -1.98 -0.32 -0.01", "N -3.20 1.85 0.00", "B -0.57 -3.87 0.00", "N 0.64 -4.65 0.00", "B -1.79 -1.72 0.00", "N -0.51 -2.38 0.00"], "landing_from_above": ["Pb -0.28 0.16 1.86", "B -1.86 2.55 0.43", "N -0.59 1.95 0.66", "N -1.88 3.98 0.11", "B 1.88 -3.97 -0.04", "B 0.70 -1.74 0.09", "N 1.89 -2.51 0.00", "B 1.86 0.27 0.08", "N 3.12 -0.38 0.00", "B 0.60 2.55 0.22", "N 1.82 1.73 0.08", "N 0.63 3.97 -0.06", "B 3.16 -1.82 -0.04", "B 4.38 0.35 -0.04", "B 3.09 2.48 -0.03", "N 4.36 1.79 -0.04", "N -4.38 -0.36 0.12", "N -3.13 -2.53 -0.05", "B -3.14 0.34 0.43", "N -1.99 -0.46 0.67", "N -3.13 1.80 0.46", "B -0.60 -3.92 -0.02", "N 0.63 -4.67 -0.04", "B -1.91 -1.79 0.23", "N -0.58 -2.44 0.09"], "top_of_the_path": ["Pb 0.03 -0.02 0.00", "B -1.82 2.54 -0.08", "N -0.50 1.99 -0.04", "N -1.86 4.00 -0.20", "B 1.87 -3.99 0.30", "B 0.58 -1.97 0.76", "N 1.86 -2.52 0.39", "B 2.00 0.48 -0.76", "N 3.11 -0.35 -0.39", "B 0.67 2.65 -0.43", "N 1.94 1.91 -0.65", "N 0.65 4.07 -0.50", "B 3.07 -1.77 0.00", "B 4.38 0.38 -0.30", "B 3.18 2.60 -0.48", "N 4.40 1.82 -0.38", "N -4.39 -0.39 0.20", "N -3.20 -2.60 0.50", "B -3.11 0.30 0.08", "N -1.98 -0.56 0.05", "N -3.06 1.77 0.00", "B -0.66 -4.06 0.49", "N 0.62 -4.73 0.38", "B -1.96 -1.91 0.44", "N -0.68 -2.63 0.65"]}, "run_times": ["relaxation with r²SCAN+rVV10 in our DFT code (2 atoms): 4 s on 8 vCPUs (AMD EPYC).", "starting structures, relaxed by the learned potential PET-MAD-S 1.6 (70 atoms): 67 s on 4 vCPUs (AMD EPYC).", "r²SCAN+rVV10 relaxations in our DFT code, with searches for lower electronic states, 21 runs (70 to 71 atoms): 45 to 178 s each on 16 vCPUs (AMD EPYC).", "a search for resting places and paths, by the learned potential PET-MAD-S 1.6 (71 atoms): 242 s on 8 vCPUs (AMD EPYC).", "r²SCAN+rVV10 climbing elastic band in our DFT code, with a search for lower electronic states at its top (71 atoms): 244 s on 16 vCPUs (AMD EPYC).", "single points in our DFT code, with searches for lower electronic states, by r²SCAN+rVV10, rev-vdW-DF2, RPBE, 4 runs (1 to 71 atoms): 85 to 259 s each on 16 vCPUs (AMD EPYC).", "HSE06+rVV10 single point in our DFT code, started from r²SCAN+rVV10's, with searches for lower electronic states, 4 runs (1 to 71 atoms): 16 to 31 s each on one H200.", "single points in our DFT code, with searches for lower electronic states, by r²SCAN+rVV10 (70 atoms): 55 s on 16 vCPUs (AMD EPYC).", "r²SCAN+rVV10 relaxation of the solid metal in our DFT code (1 atoms): 18 s on 8 vCPUs (AMD EPYC)."]}